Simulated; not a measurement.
{"formula": "FeP4", "space_group": "P2_1/c", "property": "electronic permittivity and Born charges", "method": {"name": "HSE06 perturbation theory, with the ions held, on the structure from r²SCAN", "program": "dft", "known_error": "In our tests of HSE06 on 19 crystals without moments, the electronic permittivity was typically 2% from the measured one, and at worst 35% too low."}, "notes": ["Those differ slightly, which adds to the error of any difference between the runs, and can by itself fail a check.", "The indices and the reflectance, at normal incidence, hold well below the gap and above the vibrations, and the polarisability is by Clausius and Mossotti's relation. A single permittivity is a mean over directions, and the single index and the reflectance follow from the mean electronic permittivity. The principal indices are listed lowest first, and the birefringence is their spread.", "Tensors have x along a and y in the plane of a and b, and a Born tensor is that of the atom at its site's listed position, with a row for each direction of the field. An element's sites are numbered in the structure's order.", "The structure's stability wasn't tested in HSE06.", "The remaining notes are on the crystal's structure and ground state.", "A real form can lie above another if it is made at high pressure or temperature. DFT can also misrank two forms, as r²SCAN puts rutile above anatase, and hcp Co above bcc.", "r²SCAN puts the magnetic metals Cr, Fe and Co too low in energy beside many of their compounds, so one that has been made can seem unstable, most of all where that element is among its competing phases.", "The gap in r²SCAN is typically 20 to 30% too narrow, by our tests."], "caution": "Some of these results are doubtful; see the notes after them.", "structure": {"cell": {"a": 4.615, "b": 13.641, "c": 6.997, "beta": 101.57}, "sites": [["Fe", "2a", 0, 0, 0], ["Fe", "4e", 0.1426, 0.1695, 0.3812], ["P", "4e", 0.0725, 0.7249, 0.8644], ["P", "4e", 0.1961, 0.5535, 0.2506], ["P", "4e", 0.2636, 0.6129, 0.6953], ["P", "4e", 0.3455, 0.1072, 0.1465], ["P", "4e", 0.3686, 0.056, 0.5706], ["P", "4e", 0.4927, 0.2195, 0.9686]], "relaxed_in": "r²SCAN", "starting_structure": "a calculated one from the Materials Project"}, "values": {"electronic_permittivity": 13.3, "refractive_index": 3.65, "principal_refractive_indices": [3.607, 3.666, 3.676], "birefringence": 0.068, "reflectance_below_the_gap": 0.325, "electronic_polarisability_Å3_per_formula_unit": 13.8, "electronic_permittivity_tensor": [[13.5, 0, -0.1], [0, 13.4, 0], [-0.1, 0, 13.0]], "born_charges_e": [{"site": "Fe1", "mean": -4.23, "tensor": [[-4.5, 0.61, -0.03], [0.35, -4.45, 0.54], [-0.17, 0.5, -3.74]]}, {"site": "Fe2", "mean": -4.31, "tensor": [[-4.76, 0.57, -0.37], [0.48, -4.29, 0.27], [-0.49, 0.22, -3.86]]}, {"site": "P1", "mean": 1.14, "tensor": [[1.49, -0.29, 0.06], [0.11, 0.97, -0.04], [0.14, 0.07, 0.97]]}, {"site": "P2", "mean": 0.96, "tensor": [[1.1, -0.16, 0.01], [0.07, 0.99, 0.15], [-0.07, 0.17, 0.79]]}, {"site": "P3", "mean": 1.08, "tensor": [[0.97, 0.19, 0.17], [-0.09, 1.33, 0.02], [0.08, 0.06, 0.94]]}, {"site": "P4", "mean": 1.09, "tensor": [[1.25, -0.24, 0.07], [-0.32, 0.97, -0.03], [0.32, -0.07, 1.04]]}, {"site": "P5", "mean": 1.22, "tensor": [[1.13, -0.42, 0.22], [-0.23, 1.27, -0.26], [0.23, -0.44, 1.28]]}, {"site": "P6", "mean": 0.92, "tensor": [[1.07, -0.08, -0.14], [-0.12, 0.98, -0.21], [-0.13, -0.14, 0.72]]}]}, "ground_state": {"method": "r²SCAN", "program": "dft", "energy_above_hull_meV_per_atom": 6, "magnetic_order": "none"}, "notes_on_the_results": {"notes": ["The field's first k-mesh was too coarse, so HSE06's response is from a finer one.", "Where the gap without exact exchange is narrow or closed, as it is here, HSE06's electronic permittivity can be far off.", "The remaining notes are on the crystal's structure and ground state.", "The crystal lies 6 meV per atom above another structure of this formula, a measured one (COD 1539808) in space group C2/c."]}, "run_times": {"this_property": ["HSE06 single point (30 atoms, 20 k-points): 45 s on 16 vCPUs (Intel Xeon).", "HSE06 DFPT permittivity and Born charges with their ground state (30 atoms, 20 k-points): 30 min on 32 vCPUs (Intel Xeon).", "r²SCAN DFPT permittivity and Born charges with their ground state (30 atoms, 20 k-points): 2.9 min on 16 vCPUs (Intel Xeon).", "r²SCAN DFPT permittivity and Born charges with their ground state (30 atoms, 56 k-points, further k-points of its own for the field's response): 98 s on 16 vCPUs (AMD EPYC).", "HSE06 DFPT permittivity and Born charges with their ground state (30 atoms, 80 k-points, further k-points of its own for the field's response): 26 min on 32 vCPUs (Intel Xeon).", "Together these used 31 vCPU-hours."]}}